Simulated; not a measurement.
{"formula": "BaSrV4N8", "space_group": "P-31m", "property": "electronic permittivity and Born charges", "method": {"name": "HSE06 perturbation theory, with the ions held, on the structure from r²SCAN", "program": "dft", "known_error": "In our tests of HSE06 on 19 crystals without moments, the electronic permittivity was typically 2% from the measured one, and at worst 35% too low."}, "notes": ["The indices and the reflectance, at normal incidence, hold well below the gap and above the vibrations, and the polarisability is by Clausius and Mossotti's relation. A single permittivity is a mean over directions, and the single index and the reflectance follow from the mean electronic permittivity. The principal indices are listed lowest first, and the birefringence is their spread.", "Tensors have x along a and y in the plane of a and b, and a Born tensor is that of the atom at its site's listed position, with a row for each direction of the field. An element's sites are numbered in the structure's order.", "The structure's stability wasn't tested in HSE06.", "The remaining notes are on the crystal's structure and ground state.", "The gap in r²SCAN is typically 20 to 30% too narrow, by our tests."], "structure": {"cell": {"a": 5.441, "c": 8.06}, "sites": [["Ba", "1a", 0, 0, 0], ["Sr", "1b", 0, 0, 0.5], ["V", "4h", "1/3", "2/3", 0.2211], ["N", "2c", "1/3", "2/3", 0], ["N", "6k", 0.3668, 0, 0.2833]], "relaxed_in": "r²SCAN", "starting_structure": "a calculated one, made by putting other elements into a structure from the Materials Project or the Crystallography Open Database and relaxing it with the learned potential PET-OMat"}, "values": {"electronic_permittivity": 7.1, "refractive_index": 2.66, "principal_refractive_indices": [2.264, 2.842, 2.842], "birefringence": 0.578, "reflectance_below_the_gap": 0.206, "electronic_polarisability_Å3_per_formula_unit": 33.1, "electronic_permittivity_tensor": [[8.08, 0, 0], [0, 8.08, 0], [0, 0, 5.13]], "born_charges_e": [{"site": "Ba", "mean": 2.46, "tensor": [[3.29, 0, 0], [0, 3.29, 0], [0, 0, 0.8]]}, {"site": "Sr", "mean": 3.23, "tensor": [[2.46, 0, 0], [0, 2.46, 0], [0, 0, 4.76]]}, {"site": "V", "mean": 4.97, "tensor": [[5.97, 1.66, 0], [-1.66, 5.97, 0], [0, 0, 2.97]]}, {"site": "N1", "mean": -1.98, "tensor": [[-1.1, 0, 0], [0, -1.1, 0], [0, 0, -3.73]]}, {"site": "N2", "mean": -3.6, "tensor": [[-1.6, 0, 0.36], [0, -7.55, 0], [0.74, 0, -1.66]]}]}, "ground_state": {"method": "r²SCAN", "program": "dft", "energy_above_hull_meV_per_atom": 0, "magnetic_order": "none"}, "run_times": {"this_property": ["HSE06 single point (14 atoms, 24 k-points): 6 s on 16 vCPUs (AMD EPYC).", "HSE06 DFPT permittivity and Born charges with their ground state (14 atoms, 24 k-points, further k-points of its own for the field's response): 65 s on 16 vCPUs (Intel Xeon).", "Together these used 19 vCPU-minutes."]}}